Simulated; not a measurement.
{"formula": "CuInW2O8", "space_group": "C2/c", "property": "point defect", "of": {"defect": "F on O's site", "site": ["O", "8f", 0.1292, 0.3178, 0.1024]}, "method": {"name": "HSE06 supercell at one k-point, with the atoms held where r²SCAN left them after a search in PBEsol, and corrected for its size", "program": "VASP 6.6.1, with our DFT code for the band gap and the permittivities, and pydefect 0.10.1 for the correction"}, "notes": ["VASP then ran HSE06 on three of the defect's structures and on the perfect cell, with the atoms held. Those are the states that were stable in r²SCAN or might become so, and the hybrid hasn't tested any other charge. The valence-band top is the perfect cell's highest level, moved by r²SCAN's step from its k-point to the true top, and the gap of 1.7 eV is HSE06's by our DFT code. These values leave out spin–orbit coupling, which hardly changes the ground state's gap.", "Only the nearest neighbours are listed, so longer bonds may be left out.", "The remaining notes are on the crystal's structure and ground state.", "r²SCAN puts Cu's and Ag's filled d levels too high, so such a compound's gap is typically 0.8 to 1.5 eV too narrow, and can close."], "caution": "Some of these results are doubtful; see the notes after them.", "structure": {"cell": {"a": 9.583, "b": 11.667, "c": 4.97, "beta": 91.46}, "sites": [["Cu", "4e", 0, 0.1554, 0.25], ["In", "4e", 0, 0.6619, 0.25], ["W", "8f", 0.2412, 0.0883, 0.7474], ["O", "8f", 0.1187, 0.1877, 0.5963], ["O", "8f", 0.1292, 0.3178, 0.1024], ["O", "8f", 0.1454, 0.4474, 0.5618], ["O", "8f", 0.1419, 0.0502, 0.0563]], "relaxed_in": "r²SCAN", "starting_structure": "a measured one from the Crystallography Open Database"}, "values": {"host_band_gap_eV": 1.68, "stable_charges": [1, 0, -1], "transition_levels": [{"charges": "+1/0", "above_valence_band_eV": 0.96, "below_conduction_band_eV": 0.73}, {"charges": "0/-1", "above_valence_band_eV": 1.41, "below_conduction_band_eV": 0.27}]}, "ground_state": {"method": "r²SCAN", "program": "our DFT code", "energy_above_hull_meV_per_atom": 0, "magnetic_order": "none"}, "notes_on_the_results": {"notes": ["Charges from +1 to −1 were calculated, in a supercell of 96 atoms whose images lie 9.9 Å apart. There, at one mean-value k-point, away from Γ, VASP relaxed 13 defect structures with PBEsol, and then, with r²SCAN, the best at each charge that the defect held. A relaxation stops, often at its first step in the second functional, once it is predicted to gain under 4 meV more in the first or 8 meV in the second, and that gain is counted. One that runs out of steps may have up to 50 meV left. The size correction (after Kumagai and Oba) uses a static permittivity of 14 to 22 by axis. Of three sites it is on the one that is lowest at a charge of +1, by 0.17 and 0.18 eV in PBEsol. Its other charges were started only there, and on another site its levels may differ. Of the four sites that O has, only three were calculated.", "As the Fermi level rises through the gap, the defect's charge goes from +1 to 0, then −1. (+1/0) lies 0.96 eV above the valence-band top and 0.73 eV below the conduction-band bottom. (0/−1) lies 1.41 eV above the valence-band top and 0.27 eV below the conduction-band bottom.", "Counting from the valence-band top, the study from r²SCAN's energies, in the same gap, has (+1/0) at 1.21 eV; (0/−1) at 1.37 eV. That study's energy at a charge of 0 isn't plain r²SCAN's, whose self-interaction tends to spread a carrier. The trapped electron's energy is taken from its orbital, as calculated in the same structure without that carrier.", "At a charge of +1, it has 1 W at 2.02 Å and 1 In at 2.20 Å, where O had 1 W at 1.80 Å and 1 In at 2.13 Å. At a charge of 0, with one unpaired electron and 77% of the atoms' spin on one W, it has 1 W at 2.05 Å, 1 In at 2.16 Å and 1 Cu at 2.50 Å, where O had 1 W at 1.80 Å, 1 In at 2.13 Å and 1 Cu at 2.39 Å. At a charge of −1, it has 1 W at 2.13 Å, 1 In at 2.16 Å and 1 Cu at 2.56 Å, where O had 1 W at 1.80 Å, 1 In at 2.13 Å and 1 Cu at 2.39 Å.", "At a charge of 0, HSE06 leaves a force of 0.8 eV/Å, net of any in the perfect cell, on an atom, so that state might gain up to some tenths of an eV by relaxing. With self-interaction taken out, the study in r²SCAN traps an electron 0.47 eV from the conduction-band bottom, at a charge of 0. Methods can differ by half an eV or more on such a carrier, even on one structure.", "At a charge of −1 the extra electrons spread widely from each of the search's usual starting structures that settled in PBEsol, whose conduction band lies too low. So four distorted starting structures were relaxed again at a k-point where that band lies 0.30 eV higher. The lowest structure that kept those electrons localised was relaxed in r²SCAN at the usual k-point, and kept them there too."], "on_the_method": {"known_error": "Twenty donors' levels were 0.13 eV from measured ones on average, but the eight deeper than 0.1 eV were 0.3 off and the worst 1.2."}}, "run_times": {"this_property": ["Our DFT code, r²SCAN single point (24 atoms, 36 k-points): 14 s on 4 vCPUs (AMD EPYC).", "Our DFT code, HSE06 single point with band energies (24 atoms, 54 k-points, bands at 4 k-points): 4.3 min on 16 vCPUs (AMD EPYC).", "Our DFT code, r²SCAN single point with band energies (24 atoms, 90 k-points, bands at 4 k-points): 10 s on 16 vCPUs (AMD EPYC).", "Our DFT code, r²SCAN DFPT Γ-point phonons, permittivity and Born charges with their ground state (24 atoms, 80 k-points, further k-points of its own for the field's response): 4.9 min on 16 vCPUs (AMD EPYC).", "pydefect, finite-size charge corrections, 19 runs: 2 to 4 s each on 4 vCPUs, summing to 43 s.", "Its runs, timed or not, include those on the perfect crystal, and the semilocal search for the defect's structures."]}}